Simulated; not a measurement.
{"material": "amorphous Al₂Hf₂O₇ on Ge", "family": "amorphous insulators on silicon, germanium and other cubic channels", "design": {"channel": "Ge", "host": "Hf", "guest": "Al", "share": 0.5, "nitrogen": 0}, "what": "one periodic stack of amorphous Al₂Hf₂O₇ and Ge(001), with two interfaces", "formula": "Al24Hf24Ge88O100", "method": "A stack is periodic, with two abrupt interfaces on Ge(001), and has no native oxide, interlayer, hydrogen or fixed charge. The insulator has just enough extra anions to take the electrons of the faces' cut bonds. The insulator was melted and quenched between the faces by the learned potential PET-MAD, with every mass set to 25 u, under restraints that keep the channel whole, its back bonds free of anions, the anions apart and the film unpolarised. Then r²SCAN relaxed it for up to about eight steps at one k-point, with the channel's inner planes held, and lined up the two sides by the potentials at their atoms. The insulator's edges are medians over 6 cells of the glass alone, which PET-MAD quenched and r²SCAN relaxed. They are from PBE0 with 1/ε∞ of exact exchange, in one snapshot of PET-MAD's zero-point and 300 K vibrations. The channel's edges are HSE06's at r²SCAN's lattice, with the valence edge raised as spin–orbit coupling raises r²SCAN's. The code is our DFT code, but for the channel's lattice and spin–orbit shift and the glass's ε∞, which are VASP's.", "check_against_measurements": {"summary": "This method failed its check, against internal photoemission from one group on 12 channels and photoemission from seven groups on silicon. Between channels, a change in the insulator's conduction edge over the channel's valence edge was 0.68 eV off (root mean square), where 0.5 was allowed and predicting no change gives 0.70. A change of insulator was 0.69 eV off for electrons, against 0.64, and 0.87 for holes, against 0.92. Without silica, both were about twice as far off as predicting no change. Against internal photoemission, the conduction edges of insulators other than silica lay 0.5 eV too low on silicon, on average, and 0.5 eV too high on germanium. Barriers for holes were 0.7 eV too high on average, and Al₂O₃'s and HfO₂'s on silicon 0.9 to 2.3 eV too high. Nine of the alloy channels weren't compared, SiGe among them. The channel's gap, which the barrier for electrons subtracts, is unchecked, as are the density, the permittivity and the bonds.", "properties": {}}, "caveats": ["The potential feels no long-range field, and it sets where the ions near the interface end up, and so the interface's dipole. Melting eight pairs again in r²SCAN moved their mean barriers by up to 0.7 eV, and the standard errors leave that out.", "A stack has a gap if r²SCAN gives it over 0.3 eV at its one k-point. The others are averaged in, and the mean is unsound if they are the majority.", "By our own rule, a cell is partly crystallised if its cations' strongest Bragg peak is over half a perfect crystal's. Glassy ones have 0.15 to 0.4 of it, and some lie between.", "The hybrid's gaps of these glasses can miss those of real films by about 2 eV either way. Silica's is 9.9 eV against a measured 8.9 (Afanas'ev and Stesmans, 2000)."], "against_photoemission": "This very pair wasn't compared. In the check's Al₂O₃ on Ge, the insulator's conduction edge over the channel's valence edge is 0.58 eV above one group's measured value, and the barrier for holes is 0.48 eV above what follows from that group's gap of the insulator. In the check's HfO₂ on Ge, the insulator's conduction edge over the channel's valence edge is 0.52 eV above one group's measured value, and the barrier for holes is within 0.1 eV of what follows from that group's gap of the insulator. In the check's Hf₂La₂O₇ on Ge, the insulator's conduction edge over the channel's valence edge is 0.71 eV above one group's measured value, and the barrier for holes is 0.65 eV below what follows from that group's gap of the insulator. This design may miss by another amount.", "this_stack": {"electron_barrier_ev": 2.424, "hole_barrier_ev": 3.6, "r2scan_gap_at_one_k_point_ev": 0.649}, "mean_of_all_stacks": {"electron_barrier_ev": 3.078, "hole_barrier_ev": 2.946, "percent_with_a_gap": 90.0}, "partly_crystallised": false, "strongest_bragg_peak_of_the_cations": 0.217, "mean_atom_of_the_channel_faces": {"bonds_to_insulator_anions": 2.188, "bonds_to_insulator_cations": 0.0, "bonds_along_the_face": 0.0, "share_with_under_four_bonds": 0.0}, "largest_force_left_ev_angstrom": 0.075, "quench_ps": 14.4, "structure_from_learned_potential": {"lattice_angstrom": [[11.361, 0.0, 0.0], [0.0, 11.361, 0.0], [0.0, 0.0, 29.783]], "sites_fractional": [["Ge", 0.9953, 0.9938, 0.4641], ["Ge", 0.2864, 0.2699, 0.4844], ["Ge", 0.0033, 0.5079, 0.4761], ["Ge", 0.2694, 0.7501, 0.4749], ["Ge", 0.5055, 0.0145, 0.4894], ["Ge", 0.7389, 0.2125, 0.4964], ["Ge", 0.5011, 0.4698, 0.4758], ["Ge", 0.7879, 0.7702, 0.4797], ["Ge", 0.1306, 0.369, 0.4351], ["Ge", 0.3836, 0.1239, 0.4336], ["Ge", 0.1331, 0.8651, 0.4265], ["Ge", 0.3856, 0.6131, 0.4296], ["Ge", 0.6463, 0.357, 0.4326], ["Ge", 0.8635, 0.1344, 0.4297], ["Ge", 0.6242, 0.8791, 0.4381], ["Ge", 0.8898, 0.6353, 0.4261], ["Ge", 0.001, 0.253, 0.384], ["Ge", 0.2546, 0.004, 0.3837], ["Ge", 0.0059, 0.7552, 0.3778], ["Ge", 0.2492, 0.4964, 0.3836], ["Ge", 0.5052, 0.2512, 0.3836], ["Ge", 0.7442, 0.9991, 0.3839], ["Ge", 0.5046, 0.7513, 0.385], ["Ge", 0.7513, 0.5023, 0.384], ["Ge", 0.125, 0.125, 0.3338], ["Ge", 0.375, 0.375, 0.3338], ["Ge", 0.125, 0.625, 0.3338], ["Ge", 0.375, 0.875, 0.3338], ["Ge", 0.625, 0.125, 0.3338], ["Ge", 0.875, 0.375, 0.3338], ["Ge", 0.625, 0.625, 0.3338], ["Ge", 0.875, 0.875, 0.3338], ["Ge", 0.0, 0.0, 0.2861], ["Ge", 0.25, 0.25, 0.2861], ["Ge", 0.0, 0.5, 0.2861], ["Ge", 0.25, 0.75, 0.2861], ["Ge", 0.5, 0.0, 0.2861], ["Ge", 0.75, 0.25, 0.2861], ["Ge", 0.5, 0.5, 0.2861], ["Ge", 0.75, 0.75, 0.2861], ["Ge", 0.125, 0.375, 0.2384], ["Ge", 0.375, 0.125, 0.2384], ["Ge", 0.125, 0.875, 0.2384], ["Ge", 0.375, 0.625, 0.2384], ["Ge", 0.625, 0.375, 0.2384], ["Ge", 0.875, 0.125, 0.2384], ["Ge", 0.625, 0.875, 0.2384], ["Ge", 0.875, 0.625, 0.2384], ["Ge", 0.0, 0.25, 0.1907], ["Ge", 0.25, 0.0, 0.1907], ["Ge", 0.0, 0.75, 0.1907], ["Ge", 0.25, 0.5, 0.1907], ["Ge", 0.5, 0.25, 0.1907], ["Ge", 0.75, 0.0, 0.1907], ["Ge", 0.5, 0.75, 0.1907], ["Ge", 0.75, 0.5, 0.1907], ["Ge", 0.125, 0.125, 0.143], ["Ge", 0.375, 0.375, 0.143], ["Ge", 0.125, 0.625, 0.143], ["Ge", 0.375, 0.875, 0.143], ["Ge", 0.625, 0.125, 0.143], ["Ge", 0.875, 0.375, 0.143], ["Ge", 0.625, 0.625, 0.143], ["Ge", 0.875, 0.875, 0.143], ["Ge", 0.9941, 0.0065, 0.0944], ["Ge", 0.2548, 0.2496, 0.093], ["Ge", 0.0005, 0.5004, 0.0951], ["Ge", 0.2491, 0.7524, 0.0935], ["Ge", 0.5001, 0.0005, 0.0938], ["Ge", 0.746, 0.2588, 0.096], ["Ge", 0.4981, 0.4976, 0.0936], ["Ge", 0.7551, 0.7515, 0.0958], ["Ge", 0.1322, 0.384, 0.0472], ["Ge", 0.3787, 0.1232, 0.0432], ["Ge", 0.1172, 0.8782, 0.0484], ["Ge", 0.379, 0.6294, 0.0449], ["Ge", 0.6107, 0.3603, 0.0459], ["Ge", 0.8847, 0.1552, 0.0476], ["Ge", 0.637, 0.8817, 0.0486], ["Ge", 0.8754, 0.6242, 0.0483], ["Ge", 0.0268, 0.2658, 0.9917], ["Ge", 0.2185, 0.0227, 0.0008], ["Ge", 0.016, 0.7307, 0.999], ["Ge", 0.2297, 0.5253, 0.9973], ["Ge", 0.5063, 0.214, 0.9829], ["Ge", 0.7519, 0.0325, 0.0054], ["Ge", 0.5348, 0.7351, 0.0033], ["Ge", 0.7297, 0.5093, 0.0071], ["O", 0.8843, 0.4245, 0.73], ["O", 0.2728, 0.6114, 0.6933], ["O", 0.5003, 0.6233, 0.6567], ["O", 0.7095, 0.7531, 0.6421], ["Hf", 0.2254, 0.3571, 0.8051], ["Al", 0.3687, 0.7159, 0.6585], ["O", 0.3542, 0.9245, 0.7877], ["O", 0.9364, 0.8516, 0.6628], ["O", 0.0725, 0.335, 0.6825], ["O", 0.5206, 0.7527, 0.7365], ["O", 0.6897, 0.9791, 0.7704], ["Hf", 0.3822, 0.8397, 0.5621], ["O", 0.9275, 0.8797, 0.8698], ["Al", 0.7756, 0.221, 0.5898], ["O", 0.581, 0.8184, 0.8223], ["O", 0.382, 0.3875, 0.5001], ["Al", 0.2653, 0.6375, 0.8329], ["O", 0.4649, 0.3929, 0.5997], ["O", 0.5425, 0.4035, 0.8581], ["Al", 0.8721, 0.408, 0.9127], ["Hf", 0.7384, 0.0881, 0.9089], ["O", 0.6382, 0.6261, 0.9859], ["O", 0.8372, 0.0051, 0.9554], ["O", 0.4928, 0.8083, 0.9542], ["O", 0.6284, 0.3611, 0.7852], ["O", 0.4195, 0.1398, 0.64], ["Hf", 0.8392, 0.0706, 0.7675], ["O", 0.6498, 0.9387, 0.8916], ["Al", 0.5105, 0.4612, 0.7992], ["Al", 0.0944, 0.1996, 0.7116], ["Hf", 0.0635, 0.9432, 0.9124], ["Al", 0.019, 0.9378, 0.7103], ["O", 0.9822, 0.0913, 0.716], ["O", 0.3685, 0.8627, 0.4906], ["O", 0.3115, 0.3659, 0.6735], ["Hf", 0.0173, 0.8646, 0.8082], ["O", 0.4851, 0.1236, 0.8089], ["O", 0.9875, 0.4936, 0.7966], ["Hf", 0.5894, 0.1116, 0.6712], ["O", 0.3566, 0.2848, 0.7659], ["Hf", 0.671, 0.6093, 0.6751], ["Al", 0.1572, 0.3807, 0.8994], ["O", 0.2195, 0.4274, 0.5906], ["O", 0.5481, 0.2693, 0.7056], ["O", 0.6567, 0.1769, 0.6194], ["O", 0.6457, 0.1275, 0.9712], ["O", 0.0481, 0.1039, 0.8973], ["O", 0.026, 0.3516, 0.9366], ["O", 0.5857, 0.1788, 0.8819], ["Hf", 0.4073, 0.1479, 0.8757], ["O", 0.8701, 0.6084, 0.6787], ["O", 0.2069, 0.4603, 0.748], ["O", 0.2166, 0.9344, 0.583], ["Al", 0.4195, 0.3464, 0.7149], ["Hf", 0.7647, 0.4973, 0.5472], ["O", 0.7194, 0.437, 0.674], ["Al", 0.864, 0.9755, 0.5529], ["Hf", 0.9004, 0.6075, 0.7502], ["Al", 0.4243, 0.8679, 0.7381], ["O", 0.3123, 0.3189, 0.8762], ["O", 0.088, 0.2677, 0.7678], ["O", 0.9956, 0.9906, 0.5841], ["Al", 0.0344, 0.5782, 0.842], ["Al", 0.1815, 0.4563, 0.6852], ["Hf", 0.1498, 0.0858, 0.5634], ["O", 0.3942, 0.8668, 0.631], ["Al", 0.0876, 0.1434, 0.8423], ["O", 0.812, 0.2571, 0.9003], ["O", 0.6665, 0.5776, 0.6005], ["O", 0.6987, 0.692, 0.8892], ["O", 0.9038, 0.6976, 0.8163], ["O", 0.3103, 0.8215, 0.702], ["Al", 0.9999, 0.6811, 0.661], ["Hf", 0.4253, 0.4379, 0.9097], ["O", 0.8899, 0.8979, 0.5009], ["O", 0.7279, 0.6498, 0.7438], ["O", 0.0778, 0.0779, 0.5024], ["O", 0.811, 0.4581, 0.9621], ["O", 0.1604, 0.9198, 0.8555], ["O", 0.1256, 0.6308, 0.9789], ["Hf", 0.1642, 0.5895, 0.5793], ["O", 0.0921, 0.3019, 0.8511], ["Al", 0.194, 0.7478, 0.7314], ["Al", 0.615, 0.7154, 0.7793], ["O", 0.133, 0.9416, 0.6667], ["O", 0.1254, 0.8778, 0.7532], ["Hf", 0.3034, 0.0135, 0.6585], ["O", 0.0768, 0.538, 0.6491], ["Al", 0.3095, 0.8882, 0.8433], ["O", 0.8168, 0.1205, 0.545], ["O", 0.2665, 0.2139, 0.5413], ["O", 0.4068, 0.1537, 0.9414], ["Hf", 0.6051, 0.9969, 0.8258], ["Hf", 0.49, 0.5592, 0.5888], ["Al", 0.6843, 0.7467, 0.5814], ["O", 0.886, 0.4961, 0.593], ["O", 0.3294, 0.6505, 0.6042], ["O", 0.747, 0.1647, 0.7179], ["O", 0.2306, 0.1197, 0.7143], ["O", 0.4394, 0.0139, 0.7146], ["O", 0.7597, 0.4516, 0.8687], ["O", 0.469, 0.9879, 0.546], ["O", 0.2512, 0.7127, 0.5332], ["O", 0.6042, 0.1388, 0.498], ["O", 0.2469, 0.1398, 0.8258], ["Hf", 0.8691, 0.721, 0.8885], ["Hf", 0.3431, 0.1022, 0.7672], ["O", 0.9068, 0.9009, 0.7548], ["O", 0.5043, 0.5948, 0.9014], ["Hf", 0.7016, 0.2909, 0.8442], ["O", 0.3577, 0.5046, 0.8133], ["O", 0.7643, 0.6911, 0.5319], ["O", 0.0726, 0.5631, 0.5242], ["O", 0.7295, 0.3184, 0.5448], ["Al", 0.0741, 0.8867, 0.6168], ["O", 0.3545, 0.7455, 0.8613], ["O", 0.7551, 0.1001, 0.8376], ["O", 0.1182, 0.7067, 0.8335], ["O", 0.5716, 0.5227, 0.5254], ["O", 0.2592, 0.4552, 0.9422], ["O", 0.5929, 0.5894, 0.8134], ["O", 0.9662, 0.7855, 0.9451], ["O", 0.9953, 0.0522, 0.8093], ["O", 0.5325, 0.7449, 0.5666], ["O", 0.8844, 0.2712, 0.6254], ["O", 0.7719, 0.8877, 0.585], ["Al", 0.9593, 0.3519, 0.7758], ["O", 0.0478, 0.6842, 0.7206], ["O", 0.1734, 0.5041, 0.857], ["O", 0.1995, 0.1518, 0.6229], ["O", 0.6914, 0.9745, 0.6728], ["O", 0.8366, 0.2681, 0.7917], ["O", 0.2066, 0.9384, 0.9511], ["Al", 0.7861, 0.8845, 0.6462], ["Al", 0.637, 0.551, 0.8693], ["Hf", 0.3248, 0.2937, 0.6079], ["O", 0.9494, 0.5602, 0.8915], ["Hf", 0.5272, 0.7859, 0.8903], ["O", 0.4206, 0.9666, 0.873], ["O", 0.0749, 0.7333, 0.6114], ["O", 0.8647, 0.4572, 0.4948], ["O", 0.5102, 0.3583, 0.9564], ["Al", 0.3298, 0.5604, 0.7473], ["O", 0.2806, 0.6869, 0.7754], ["Hf", 0.9181, 0.4216, 0.6526], ["O", 0.4651, 0.4834, 0.7395], ["O", 0.1201, 0.1408, 0.9854], ["Hf", 0.713, 0.3277, 0.7279]]}, "structure_after_r2scan": {"lattice_angstrom": [[11.361, 0.0, 0.0], [0.0, 11.361, 0.0], [0.0, 0.0, 29.783]], "sites_fractional": [["Ge", 0.9922, 0.9851, 0.4628], ["Ge", 0.2804, 0.2628, 0.482], ["Ge", 0.9986, 0.5038, 0.4741], ["Ge", 0.2669, 0.7459, 0.4732], ["Ge", 0.5006, 0.0053, 0.4866], ["Ge", 0.7293, 0.209, 0.4907], ["Ge", 0.4934, 0.4648, 0.4732], ["Ge", 0.7843, 0.7634, 0.4777], ["Ge", 0.1259, 0.3643, 0.4348], ["Ge", 0.3802, 0.1185, 0.4329], ["Ge", 0.1304, 0.8596, 0.4259], ["Ge", 0.3821, 0.6107, 0.4284], ["Ge", 0.6409, 0.3553, 0.4318], ["Ge", 0.8633, 0.1261, 0.4292], ["Ge", 0.6223, 0.8728, 0.4375], ["Ge", 0.8874, 0.6316, 0.4251], ["Ge", 0.9982, 0.249, 0.3832], ["Ge", 0.2515, 0.001, 0.3827], ["Ge", 0.0027, 0.7524, 0.3769], ["Ge", 0.2456, 0.4931, 0.3829], ["Ge", 0.5015, 0.2478, 0.3827], ["Ge", 0.7418, 0.9949, 0.3831], ["Ge", 0.5024, 0.7489, 0.3837], ["Ge", 0.7487, 0.499, 0.3831], ["Ge", 0.125, 0.125, 0.3338], ["Ge", 0.375, 0.375, 0.3338], ["Ge", 0.125, 0.625, 0.3338], ["Ge", 0.375, 0.875, 0.3338], ["Ge", 0.625, 0.125, 0.3338], ["Ge", 0.875, 0.375, 0.3338], ["Ge", 0.625, 0.625, 0.3338], ["Ge", 0.875, 0.875, 0.3338], ["Ge", 0.0, 0.0, 0.2861], ["Ge", 0.25, 0.25, 0.2861], ["Ge", 0.0, 0.5, 0.2861], ["Ge", 0.25, 0.75, 0.2861], ["Ge", 0.5, 0.0, 0.2861], ["Ge", 0.75, 0.25, 0.2861], ["Ge", 0.5, 0.5, 0.2861], ["Ge", 0.75, 0.75, 0.2861], ["Ge", 0.125, 0.375, 0.2384], ["Ge", 0.375, 0.125, 0.2384], ["Ge", 0.125, 0.875, 0.2384], ["Ge", 0.375, 0.625, 0.2384], ["Ge", 0.625, 0.375, 0.2384], ["Ge", 0.875, 0.125, 0.2384], ["Ge", 0.625, 0.875, 0.2384], ["Ge", 0.875, 0.625, 0.2384], ["Ge", 0.0, 0.25, 0.1907], ["Ge", 0.25, 0.0, 0.1907], ["Ge", 0.0, 0.75, 0.1907], ["Ge", 0.25, 0.5, 0.1907], ["Ge", 0.5, 0.25, 0.1907], ["Ge", 0.75, 0.0, 0.1907], ["Ge", 0.5, 0.75, 0.1907], ["Ge", 0.75, 0.5, 0.1907], ["Ge", 0.125, 0.125, 0.143], ["Ge", 0.375, 0.375, 0.143], ["Ge", 0.125, 0.625, 0.143], ["Ge", 0.375, 0.875, 0.143], ["Ge", 0.625, 0.125, 0.143], ["Ge", 0.875, 0.375, 0.143], ["Ge", 0.625, 0.625, 0.143], ["Ge", 0.875, 0.875, 0.143], ["Ge", 0.9947, 0.005, 0.0943], ["Ge", 0.2536, 0.2488, 0.093], ["Ge", 0.9988, 0.5012, 0.0957], ["Ge", 0.2482, 0.7518, 0.0928], ["Ge", 0.499, 0.9997, 0.0942], ["Ge", 0.7468, 0.2584, 0.0953], ["Ge", 0.4985, 0.4949, 0.0933], ["Ge", 0.7542, 0.7512, 0.0957], ["Ge", 0.126, 0.3809, 0.0475], ["Ge", 0.3751, 0.1191, 0.0427], ["Ge", 0.1136, 0.8763, 0.0464], ["Ge", 0.376, 0.624, 0.0438], ["Ge", 0.6088, 0.3563, 0.0445], ["Ge", 0.8814, 0.1486, 0.0459], ["Ge", 0.6313, 0.8774, 0.0481], ["Ge", 0.8713, 0.6203, 0.0477], ["Ge", 0.026, 0.2601, 0.991], ["Ge", 0.2142, 0.0222, 0.9988], ["Ge", 0.0117, 0.7248, 0.9987], ["Ge", 0.2234, 0.5195, 0.9968], ["Ge", 0.503, 0.207, 0.983], ["Ge", 0.7467, 0.0256, 0.0048], ["Ge", 0.5312, 0.7296, 0.0025], ["Ge", 0.7257, 0.5059, 0.0062], ["O", 0.8747, 0.4127, 0.7275], ["O", 0.2631, 0.6003, 0.692], ["O", 0.4927, 0.6127, 0.6548], ["O", 0.7003, 0.7435, 0.6404], ["Hf", 0.2143, 0.3439, 0.804], ["Al", 0.3608, 0.705, 0.6573], ["O", 0.3448, 0.9127, 0.7863], ["O", 0.9276, 0.8416, 0.6609], ["O", 0.0625, 0.323, 0.6805], ["O", 0.5107, 0.7425, 0.7349], ["O", 0.6766, 0.9734, 0.7678], ["Hf", 0.3782, 0.8351, 0.5608], ["O", 0.9192, 0.8649, 0.868], ["Al", 0.7655, 0.2108, 0.5852], ["O", 0.5731, 0.8074, 0.8203], ["O", 0.3728, 0.3834, 0.4967], ["Al", 0.255, 0.6259, 0.8316], ["O", 0.4572, 0.3833, 0.5975], ["O", 0.5299, 0.3904, 0.8566], ["Al", 0.8615, 0.3979, 0.9112], ["Hf", 0.7324, 0.0765, 0.9078], ["O", 0.6363, 0.6236, 0.9841], ["O", 0.8284, 0.9927, 0.9547], ["O", 0.4867, 0.7978, 0.9524], ["O", 0.6171, 0.3493, 0.7835], ["O", 0.4106, 0.1284, 0.6372], ["Hf", 0.8281, 0.0605, 0.7654], ["O", 0.6428, 0.9275, 0.8897], ["Al", 0.4989, 0.448, 0.798], ["Al", 0.0847, 0.1884, 0.7103], ["Hf", 0.0561, 0.9273, 0.911], ["Al", 0.0089, 0.9269, 0.7088], ["O", 0.9726, 0.0803, 0.7143], ["O", 0.3636, 0.8607, 0.489], ["O", 0.3019, 0.3549, 0.6716], ["Hf", 0.0071, 0.8539, 0.8065], ["O", 0.4749, 0.1129, 0.8078], ["O", 0.9758, 0.4807, 0.7949], ["Hf", 0.5808, 0.1036, 0.6679], ["O", 0.347, 0.2734, 0.7644], ["Hf", 0.6637, 0.5975, 0.6728], ["Al", 0.1488, 0.3698, 0.8987], ["O", 0.213, 0.4191, 0.5873], ["O", 0.5381, 0.2597, 0.7031], ["O", 0.6473, 0.1703, 0.6163], ["O", 0.6411, 0.119, 0.97], ["O", 0.0307, 0.0868, 0.8962], ["O", 0.0182, 0.343, 0.936], ["O", 0.5779, 0.1645, 0.88], ["Hf", 0.3996, 0.1363, 0.8758], ["O", 0.8607, 0.5977, 0.6767], ["O", 0.1963, 0.4475, 0.7463], ["O", 0.2105, 0.9281, 0.5817], ["Al", 0.4091, 0.3351, 0.7134], ["Hf", 0.7577, 0.489, 0.5446], ["O", 0.7112, 0.4247, 0.6713], ["Al", 0.8553, 0.9668, 0.551], ["Hf", 0.8902, 0.5952, 0.7484], ["Al", 0.4145, 0.8577, 0.7365], ["O", 0.3025, 0.3071, 0.8762], ["O", 0.0766, 0.2567, 0.7664], ["O", 0.9871, 0.9805, 0.5822], ["Al", 0.0236, 0.5667, 0.8398], ["Al", 0.1716, 0.4444, 0.6836], ["Hf", 0.1404, 0.0781, 0.5627], ["O", 0.387, 0.8569, 0.6299], ["Al", 0.076, 0.1304, 0.8422], ["O", 0.8038, 0.2472, 0.8982], ["O", 0.6588, 0.5686, 0.5982], ["O", 0.6902, 0.6805, 0.8863], ["O", 0.8951, 0.6846, 0.8141], ["O", 0.3003, 0.8106, 0.7004], ["Al", 0.9917, 0.6679, 0.6592], ["Hf", 0.4154, 0.4288, 0.9092], ["O", 0.8842, 0.8898, 0.4989], ["O", 0.717, 0.6357, 0.7421], ["O", 0.0727, 0.0708, 0.5011], ["O", 0.7999, 0.4528, 0.9595], ["O", 0.1522, 0.9085, 0.8537], ["O", 0.1224, 0.6272, 0.9781], ["Hf", 0.1577, 0.5818, 0.5776], ["O", 0.0829, 0.2882, 0.8509], ["Al", 0.1847, 0.7356, 0.7297], ["Al", 0.6038, 0.7024, 0.7778], ["O", 0.1232, 0.9338, 0.665], ["O", 0.1147, 0.8653, 0.751], ["Hf", 0.294, 0.0042, 0.6571], ["O", 0.0685, 0.5259, 0.6468], ["Al", 0.3014, 0.8762, 0.842], ["O", 0.806, 0.1092, 0.5415], ["O", 0.2594, 0.205, 0.5389], ["O", 0.4059, 0.1414, 0.9408], ["Hf", 0.5959, 0.9866, 0.8245], ["Hf", 0.4812, 0.5503, 0.5869], ["Al", 0.6766, 0.7359, 0.5796], ["O", 0.8776, 0.4882, 0.5911], ["O", 0.3212, 0.64, 0.6032], ["O", 0.7399, 0.1565, 0.7148], ["O", 0.2213, 0.11, 0.713], ["O", 0.4287, 0.0037, 0.7131], ["O", 0.7481, 0.4398, 0.8667], ["O", 0.4685, 0.9802, 0.544], ["O", 0.2503, 0.7055, 0.5313], ["O", 0.5941, 0.1357, 0.4919], ["O", 0.2347, 0.1285, 0.8241], ["Hf", 0.8603, 0.708, 0.8876], ["Hf", 0.3332, 0.0907, 0.7664], ["O", 0.8954, 0.8901, 0.7532], ["O", 0.4964, 0.584, 0.9], ["Hf", 0.6909, 0.2788, 0.8426], ["O", 0.3463, 0.492, 0.8115], ["O", 0.7562, 0.6827, 0.5292], ["O", 0.0671, 0.5605, 0.5221], ["O", 0.7237, 0.3107, 0.5407], ["Al", 0.063, 0.8773, 0.6158], ["O", 0.3453, 0.7334, 0.8597], ["O", 0.7467, 0.0889, 0.8358], ["O", 0.1082, 0.6948, 0.8321], ["O", 0.5628, 0.5145, 0.5237], ["O", 0.25, 0.4479, 0.9414], ["O", 0.5808, 0.577, 0.8119], ["O", 0.9599, 0.7729, 0.9437], ["O", 0.9857, 0.0406, 0.8076], ["O", 0.5248, 0.736, 0.5648], ["O", 0.8755, 0.2608, 0.6206], ["O", 0.765, 0.8761, 0.5828], ["Al", 0.9478, 0.3405, 0.7736], ["O", 0.0389, 0.6714, 0.7186], ["O", 0.1627, 0.4913, 0.8552], ["O", 0.1903, 0.1455, 0.6214], ["O", 0.6821, 0.9661, 0.6694], ["O", 0.8248, 0.2572, 0.7891], ["O", 0.1988, 0.937, 0.9492], ["Al", 0.7772, 0.8744, 0.6441], ["Al", 0.6267, 0.5393, 0.8677], ["Hf", 0.317, 0.285, 0.6054], ["O", 0.9392, 0.5466, 0.8893], ["Hf", 0.5197, 0.7746, 0.8889], ["O", 0.4124, 0.955, 0.8713], ["O", 0.0673, 0.7238, 0.6104], ["O", 0.8596, 0.4535, 0.4928], ["O", 0.5033, 0.3488, 0.954], ["Al", 0.3186, 0.5478, 0.7463], ["O", 0.27, 0.6747, 0.7741], ["Hf", 0.9084, 0.4084, 0.6498], ["O", 0.4541, 0.4717, 0.738], ["O", 0.1357, 0.1526, 0.9808], ["Hf", 0.7023, 0.3176, 0.726]]}, "definitions": "The barrier for holes is the channel's valence edge less the insulator's, and that for electrons is the insulator's conduction edge less the channel's. By our own rule, the glass's valence edge passes over one filled level for every 20 anions, which in oxides usually puts it 0.2 to 0.7 eV under the highest, and with nitrogen can put it further. Its conduction edge passes over up to as many empty levels that are spread over fewer than ten atoms.", "run_times": ["r²SCAN and HSE06 on the channel's crystal in our DFT code (8 atoms): 44 s on 16 vCPUs (Intel Xeon).", "melt, quench and vibrations of the glass with PET-MAD, 6 runs (110 atoms): 1,183 to 3,055 s each on 4 vCPUs (AMD EPYC, Intel Xeon).", "r²SCAN relaxation of the glass in our DFT code, 6 runs (110 atoms): 103 to 421 s each on 16 vCPUs (AMD EPYC, Intel Xeon).", "levels of the glass in our DFT code, once with HSE06 and twice with dielectric-dependent PBE0, 6 runs (110 atoms): 289 to 497 s each on 16 vCPUs (AMD EPYC).", "melt and quench of the insulator on the channel with PET-MAD, 10 runs (236 atoms): 533 to 1,463 s each on 16 vCPUs (AMD EPYC, Intel Xeon).", "r²SCAN relaxation of the stack in our DFT code, 10 runs (236 atoms): 237 to 532 s each on 16 vCPUs (AMD EPYC, Intel Xeon)."]}